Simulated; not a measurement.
{"formula": "Pd3PtIn", "space_group": "P-1", "property": "electric field gradients and quadrupole couplings", "method": {"name": "r²SCAN", "program": "our DFT code", "known_error": "These runs use's own PAW data, which differ from the ground state's."}, "notes": ["The gradients are for atoms at rest. Vzz is the tensor's principal value of largest size. A coupling is the size of eQVzz/h, for the isotope's tabulated quadrupole moment Q (Stone, IAEA, INDC(NDS)-0833, 2021). A site's number counts its element's sites in the structure's order.", "Spin–orbit coupling is left out, which can move the gradients at and beside Pt and In. In our tests it moved some heavy elements' by next to nothing, and Bi's in Bi₂Se₃ by over half.", "We haven't compared a gradient at Pt with measurement, so the known error doesn't cover it."], "caution": "Some of these results are doubtful; see the notes after them.", "values": {"sites": {"Pd1": {"Vzz_1e21_V_per_m2": 3.0, "asymmetry": 0.79, "isotope": "105Pd", "quadrupole_coupling_size_MHz": 47.9, "highest_NQR_line_MHz": 13.1}, "Pd2": {"Vzz_1e21_V_per_m2": 2.76, "asymmetry": 0.91, "isotope": "105Pd", "quadrupole_coupling_size_MHz": 44.1, "highest_NQR_line_MHz": 11.8}, "Pd3": {"Vzz_1e21_V_per_m2": 2.6, "asymmetry": 0.68, "isotope": "105Pd", "quadrupole_coupling_size_MHz": 41.5, "highest_NQR_line_MHz": 11.6}, "Pt": {"Vzz_1e21_V_per_m2": -4.02, "asymmetry": 0.82, "Vzz_axis": "at 41° to its shortest bond (to Pt)"}, "In": {"Vzz_1e21_V_per_m2": -1.04, "asymmetry": 0.09, "isotope": "115In", "quadrupole_coupling_size_MHz": 19.4, "highest_NQR_line_MHz": 3.24}}}, "structure": {"cell": {"a": 4.848, "b": 4.881, "c": 7.452, "alpha": 71.35, "beta": 71.72, "gamma": 80.25}, "sites": [["Pd", "2i", 0.2476, 0.3491, 0.0493], ["Pd", "2i", 0.2499, 0.5547, 0.6504], ["Pd", "2i", 0.2517, 0.9495, 0.8485], ["Pt", "2i", 0.2535, 0.1447, 0.4507], ["In", "2i", 0.2497, 0.7473, 0.2473]], "relaxed_in": "r²SCAN", "starting_structure": "a calculated one from the Alexandria database"}, "ground_state": {"method": "r²SCAN", "program": "our DFT code", "energy_above_hull_meV_per_atom": 15, "magnetic_order": "none"}, "notes_on_the_results": {"notes": ["By Löwdin's projections in our DFT code, Pt's d orbitals hold 9.08 electrons, and dxy + dx²−y² − (dxz + dyz)/2 − dz² is −0.01, with z along the axis of Vzz. These counts move charge from anions to cations, so they compare only between sites with like neighbours, and to about 0.03 electron. A positive imbalance makes Vzz more positive, but uneven p orbitals, which aren't counted, often outweigh it.", "The gradient at Pd1, Pd2, Pd3 and Pt is what is left of large parts that cancel. In our repeats of gradients over 0.3 × 10²¹ V/m² that passed our other checks, our DFT code's and VASP's sizes differed by over a quarter at 3 of 36 sites of Pd.", "At Pd1, Pd2, Pd3 and In, a coarser mesh of k-points may change the gradient by up to a quarter, or by 0.04 × 10²¹ V/m² where it is small.", "Where the asymmetry is near 1, Vzz's sign and axis say little."]}, "run_times": {"this_property": ["Our DFT code, r²SCAN single point with electric field gradients (10 atoms, 2,890 k-points): 3.0 min on 16 vCPUs (Intel Xeon).", "Our DFT code, r²SCAN single point with electric field gradients on a coarser k-mesh as a check (10 atoms, 1,352 k-points): 33 s on 16 vCPUs (Intel Xeon).", "Our DFT code, r²SCAN single point (10 atoms, 600 k-points): 35 s on 16 vCPUs (AMD EPYC).", "Together these used 67 vCPU-minutes."]}}